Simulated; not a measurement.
{"material": "amorphous Si₈₂Y₁₂Al₆ oxynitride with 56% N", "family": "silicate glasses and oxynitrides", "design": {"base": "Si", "second": "Al", "second_percent": 6, "third": "Y", "third_percent": 12, "fourth": null, "fourth_percent": 0, "nitrogen": 56}, "nominal_atomic_percent": {"Al": 2.41, "N": 33.53, "O": 26.34, "Si": 32.9, "Y": 4.82}, "method": "One cell of this glass, which learned potentials quenched from the melt and DFT then relaxed. One cell's values scatter about the glass's. Springs kept the hot anions from pairing. So fast a quench leaves more disorder than a real glass has, and the composition may really crystallise or unmix. VASP then calculated the cells in r²SCAN+rVV10 at one k-point, without spin. A cell counts as relaxed if no force is over 0.15 eV/Å. A learned potential proposes how the ions follow a strain or a field, and directions in which it slides are pinned. That can leave one cell's modulus a fifth too high. The moduli are Voigt's averages, an upper bound. Neighbours are counted within 1.32 times the cation's usual distance to its three nearest anions, and their means are over the cations. The mean bond length averages each kind of bond's median. The formation energy is from the elements' crystals and molecules, whose runs had their own cutoff and k-meshes, with no correction. The electrons' responses are plain r²SCAN's. The spectrum is of independent electrons on a finer mesh, with the empty bands raised by HSE06's shift. Tauc's line is fitted where α is 30,000 to 200,000 per cm, and no gap is given where it ends well below the cells' lowest transitions. The index is at 633 nm, from ε∞ in a finite field, with that spectrum's dispersion.", "check_against_measurements": {"summary": "Against measurements on dense films and bulk glasses of oxides and oxynitrides, this method's mean error, and its root-mean-square error in a change, were: density 1% low and 5% (45 cases); Young's modulus 18% low and 21% (29 cases); index 1% high and 3% (34 cases); dielectric constant κ 3% low and 37% (76 cases); Tauc gap 13% low and 23% (31 cases, and 1 with no value). Over amorphous materials of all sorts, they were 1% high and 2% for 50 bond lengths, and 1% high and 13% for 53 coordination numbers. No formation energy or thermal conductivity was compared.", "properties": {"density": {"bar": "met", "least_change_taken_as_resolved": "12%"}, "Young's modulus": {"bar": "missed, with an error in a change of 21% (23% among films), against a bar of 11% and 64% for predicting no change", "least_change_taken_as_resolved": "26%"}, "refractive index": {"bar": "missed, with an error in a change of 4.1% among films, against a bar of 3.5% and 19% for predicting no change", "least_change_taken_as_resolved": "7%"}, "dielectric constant κ": {"bar": "missed, with an error in a change of 37% (45% among films), against a bar of 15% and 90% for predicting no change", "least_change_taken_as_resolved": "45%"}, "Tauc gap": {"bar": "missed, with an error in a change of 23%, against a bar of 9% and 39% for predicting no change", "least_change_taken_as_resolved": "26%"}, "mean bond length": {"bar": "missed, with an error in a change of 2.7% among films, against a bar of 2% and 22% for predicting no change", "least_change_taken_as_resolved": "4%"}, "mean coordination number": {"bar": "missed, with an error in a change of 13% (15% among films), against a bar of 10% and 69% for predicting no change", "least_change_taken_as_resolved": "17%"}}}, "atoms_in_the_cell": {"Al": 2, "N": 33, "O": 25, "Si": 32, "Y": 5}, "density_g_per_cm3": 3.31, "youngs_modulus_gpa": 192.131, "mean_coordination": 4.333, "mean_bond_length_angstrom": 1.833, "formation_energy_ev_per_atom": -1.955, "static_dielectric_constant": 8.946, "refractive_index": 1.91, "tauc_gap_ev": 4.583, "bulk_modulus_gpa": 137.364, "shear_modulus_gpa": 75.828, "electronic_dielectric_constant": 3.554, "hse06_gap_between_levels_at_gamma_ev": 4.473, "failures": [], "structure_from_the_learned_potential": {"cubic_cell_side_angstrom": 10.431, "positions_angstrom": {"Al": [[1.844, 6.755, 0.637], [4.543, 0.227, 7.706]], "N": [[4.854, 0.357, 4.341], [8.356, 0.52, 8.054], [2.285, 5.227, 10.051], [6.022, 5.762, 9.262], [9.373, 9.26, 2.498], [5.414, 7.262, 2.476], [0.228, 6.335, 1.502], [0.234, 9.278, 7.74], [1.861, 8.043, 9.759], [6.961, 3.3, 7.773], [2.879, 2.509, 0.303], [1.87, 0.267, 4.252], [1.735, 4.215, 2.367], [9.689, 3.41, 7.638], [0.988, 5.613, 7.454], [8.055, 2.164, 10.408], [9.712, 10.084, 5.062], [9.277, 4.714, 10.035], [8.19, 3.708, 4.989], [5.571, 1.56, 1.465], [6.015, 10.002, 6.743], [8.598, 5.546, 7.138], [10.128, 5.454, 4.191], [9.251, 3.749, 2.306], [8.113, 7.271, 0.784], [0.433, 7.665, 5.45], [8.352, 8.416, 6.804], [0.549, 1.236, 8.965], [2.041, 3.194, 7.948], [9.69, 9.316, 10.069], [2.391, 5.642, 5.038], [4.07, 4.579, 7.583], [4.303, 4.285, 1.54]], "O": [[7.22, 5.515, 3.061], [4.527, 1.951, 7.711], [4.126, 9.77, 2.06], [7.624, 6.608, 4.944], [4.373, 7.918, 0.215], [3.739, 10.059, 9.138], [7.347, 9.973, 0.968], [3.582, 1.96, 2.961], [9.974, 6.818, 9.224], [1.526, 0.336, 0.979], [0.787, 1.456, 6.448], [3.333, 10.309, 6.456], [4.199, 7.646, 8.229], [5.163, 5.525, 4.662], [6.25, 0.915, 9.346], [5.419, 3.304, 9.84], [5.344, 8.028, 4.898], [7.191, 9.518, 4.2], [0.338, 2.584, 0.618], [6.699, 8.561, 8.866], [3.292, 2.454, 5.505], [6.191, 6.841, 6.981], [2.642, 7.577, 2.069], [10.407, 2.156, 4.172], [8.206, 1.303, 3.357]], "Si": [[9.262, 3.254, 0.559], [8.276, 3.857, 6.761], [3.425, 8.543, 9.438], [5.807, 7.234, 8.547], [4.646, 0.746, 2.686], [2.312, 4.835, 8.362], [8.624, 8.905, 0.974], [7.461, 1.903, 8.734], [9.38, 6.296, 0.334], [0.873, 6.026, 5.6], [8.398, 5.268, 4.188], [8.909, 2.722, 3.721], [5.612, 4.282, 8.55], [1.48, 1.513, 10.333], [9.86, 5.155, 8.303], [4.188, 8.168, 1.834], [0.492, 0.82, 5.05], [4.585, 2.792, 0.708], [9.955, 8.804, 6.265], [7.761, 6.881, 6.576], [5.846, 9.617, 5.102], [2.673, 4.159, 0.901], [0.336, 8.301, 9.135], [3.491, 2.957, 7.099], [6.034, 6.697, 3.922], [3.323, 0.726, 5.101], [0.589, 2.386, 7.721], [8.591, 10.123, 3.707], [6.837, 0.977, 0.474], [0.224, 4.971, 2.607], [7.344, 9.547, 7.656], [9.836, 0.004, 8.769]], "Y": [[1.502, 1.814, 2.517], [0.869, 8.497, 3.36], [3.949, 6.677, 6.133], [6.259, 5.817, 1.033], [3.586, 4.2, 3.821]]}}, "structure_relaxed_by_dft": {"cubic_cell_side_angstrom": 10.427, "positions_angstrom": {"Al": [[1.835, 6.751, 0.635], [4.549, 0.235, 7.712]], "N": [[4.858, 0.363, 4.35], [8.355, 0.524, 8.046], [2.283, 5.227, 10.053], [6.012, 5.757, 9.263], [9.373, 9.265, 2.493], [5.408, 7.252, 2.484], [0.223, 6.342, 1.508], [0.234, 9.273, 7.736], [1.863, 8.033, 9.749], [6.958, 3.299, 7.769], [2.872, 2.505, 0.309], [1.874, 0.268, 4.254], [1.733, 4.214, 2.363], [9.691, 3.418, 7.628], [0.989, 5.617, 7.447], [8.049, 2.16, 10.402], [9.7, 10.092, 5.064], [9.279, 4.716, 10.029], [8.18, 3.7, 4.979], [5.57, 1.556, 1.466], [6.014, 10.003, 6.744], [8.595, 5.544, 7.125], [10.127, 5.435, 4.201], [9.244, 3.755, 2.308], [8.104, 7.27, 0.777], [0.424, 7.664, 5.436], [8.351, 8.417, 6.799], [0.547, 1.24, 8.961], [2.036, 3.199, 7.942], [9.68, 9.307, 10.061], [2.397, 5.658, 5.017], [4.067, 4.581, 7.583], [4.307, 4.278, 1.537]], "O": [[7.204, 5.498, 3.056], [4.529, 1.956, 7.708], [4.133, 9.764, 2.065], [7.62, 6.608, 4.933], [4.378, 7.915, 0.218], [3.74, 10.06, 9.14], [7.337, 9.964, 0.97], [3.587, 1.961, 2.973], [9.97, 6.817, 9.217], [1.526, 0.322, 0.982], [0.785, 1.45, 6.448], [3.337, 10.309, 6.459], [4.198, 7.648, 8.223], [5.173, 5.514, 4.683], [6.243, 0.901, 9.337], [5.421, 3.296, 9.835], [5.332, 8.028, 4.898], [7.192, 9.502, 4.201], [0.325, 2.571, 0.626], [6.697, 8.557, 8.867], [3.284, 2.461, 5.505], [6.191, 6.84, 6.978], [2.641, 7.572, 2.065], [10.401, 2.153, 4.164], [8.194, 1.299, 3.349]], "Si": [[9.253, 3.256, 0.562], [8.273, 3.853, 6.757], [3.425, 8.54, 9.436], [5.808, 7.23, 8.545], [4.653, 0.748, 2.694], [2.31, 4.838, 8.364], [8.617, 8.9, 0.974], [7.454, 1.9, 8.726], [9.372, 6.296, 0.336], [0.876, 6.027, 5.591], [8.395, 5.258, 4.178], [8.902, 2.717, 3.711], [5.609, 4.278, 8.544], [1.475, 1.507, 10.33], [9.857, 5.162, 8.298], [4.19, 8.163, 1.84], [0.494, 0.82, 5.05], [4.586, 2.786, 0.707], [9.953, 8.805, 6.259], [7.762, 6.884, 6.57], [5.845, 9.614, 5.107], [2.675, 4.159, 0.905], [0.338, 8.3, 9.128], [3.489, 2.963, 7.102], [6.032, 6.691, 3.931], [3.324, 0.735, 5.103], [0.589, 2.388, 7.717], [8.587, 10.121, 3.708], [6.831, 0.972, 0.474], [0.229, 4.973, 2.609], [7.342, 9.544, 7.656], [9.83, 0.008, 8.766]], "Y": [[1.512, 1.808, 2.513], [0.87, 8.492, 3.344], [3.952, 6.672, 6.134], [6.245, 5.808, 1.041], [3.604, 4.201, 3.822]]}}, "run_times": ["melt and quench on the learned potential PET-MAD-S 1.6 (with VASP's single points, to correct its pressure), 6 runs (97 to 102 atoms): 5,189 to 6,749 s each on 4 vCPUs (AMD EPYC, Intel Xeon).", "r²SCAN+rVV10 relaxation in VASP, 6 runs (97 to 102 atoms): 162 to 1,116 s each on 16 vCPUs (AMD EPYC, Intel Xeon).", "r²SCAN response to a field in VASP, 4 runs (97 to 102 atoms): 624 to 1,045 s each on 16 vCPUs (AMD EPYC, Intel Xeon).", "r²SCAN+rVV10 force constants in VASP, 4 runs (97 to 102 atoms): 318 to 541 s each on 16 vCPUs (AMD EPYC, Intel Xeon).", "r²SCAN+rVV10 elastic constants in VASP, 6 runs (97 to 102 atoms): 476 to 711 s each on 16 vCPUs (AMD EPYC, Intel Xeon).", "HSE06 levels in VASP, 4 runs (97 to 102 atoms): 107 to 220 s each on 16 vCPUs (AMD EPYC, Intel Xeon).", "r²SCAN optical spectrum in VASP, 4 runs (97 to 102 atoms): 606 to 818 s each on 16 vCPUs (AMD EPYC)."]}